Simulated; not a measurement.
{"formula": "EuOs4Sb12", "space_group": "Im-3", "property": "band gap", "units": {"band gap": "eV"}, "notes": ["A calculated gap leaves out vibrations, spin–orbit coupling and excitons, unless its method names them. A gap of 0 means none, or one under 0.05 eV.", "The starting structure is a calculated one from the Materials Project, with 17 atoms in the primitive cell.", "Each ground state has the lowest of a few collinear magnetic orders, which needn't be the real crystal's.", "A method without structure_from relaxed the crystal itself. Its time sums all of its runs on this crystal, with any search of magnetic orders. A method with structure_from starts from that ground state, whose runs its time leaves out, and so does one with relaxed_again_from, which then relaxes the crystal by its own method. Runs on elements and free atoms, which many crystals share, are mostly left out too. Machines differ, so like runs' times can differ severalfold. K-points are counted before symmetry."], "notes_on_several_methods": [{"methods": ["r²SCAN", "r²SCAN+D3", "r²SCAN+D4", "r²SCAN+rVV10", "r²SCAN+rVV10, corrected for spin–orbit coupling", "r²SCAN, corrected for spin–orbit coupling"], "note": "r²SCAN puts Eu's filled 4f levels too high, which narrows the gap of a compound of divalent Eu or closes it, and its volume can be 5% too small. It also binds trivalent Eu too weakly, by about 0.6 eV for each Eu atom beyond its usual error, in our test against measurement."}, {"methods": ["B3LYP", "HSE06", "HSE06+D3", "HSEsol", "PBE0", "r²SCAN0", "r²SCANh"], "note": "With divalent europium a hybrid's gap can depend on the code. In HSE06, on the same structures of 18 such crystals, VASP's gap was 6 to about 75% narrower than that of our DFT code, with a median of 13%. The difference was mostly about 0.2 eV, so it matters most in narrow gaps. Our DFT code is probably nearer to HSE06's own result, since its all-electron and PAW gaps agreed within 3% in three such crystals, though no independent code has confirmed that."}], "caution": "Some of these results are doubtful; see the notes after them.", "calculated": {"the local density approximation": [{"method": "LDA", "program": "our DFT code", "values": {"band gap": 0.0}, "magnetic_order": "ferromagnetic", "vCPU_hours": 0.57, "longest_run": "Our DFT code, LDA single point (34 atoms, 64 k-points, spin-polarised, light settings): 37 s on 16 vCPUs (AMD EPYC)"}], "GGAs": [{"method": "BLYP", "program": "our DFT code", "values": {"band gap": 0.0}, "magnetic_order": "ferromagnetic", "vCPU_hours": 1.1, "longest_run": "Our DFT code, BLYP single point (34 atoms, 64 k-points, spin-polarised, light settings): 92 s on 16 vCPUs (AMD EPYC)"}, {"method": "PBE", "program": "our DFT code", "values": {"band gap": 0.0}, "magnetic_order": "ferromagnetic", "vCPU_hours": 0.99, "longest_run": "Our DFT code, PBE single point (68 atoms, 32 k-points, spin-polarised, light settings): 81 s on 16 vCPUs (AMD EPYC)"}, {"method": "PBEsol", "program": "our DFT code", "notes": ["PBEsol puts Eu's filled 4f levels too high, which narrows the gap of a compound of divalent Eu or closes it, and its volume can be 10% too small."], "values": {"band gap": 0.0}, "magnetic_order": "ferromagnetic", "vCPU_hours": 1.1, "longest_run": "Our DFT code, PBEsol single point (68 atoms, 32 k-points, spin-polarised, light settings): 1.7 min on 16 vCPUs (Intel Xeon)"}, {"method": "revPBE", "program": "our DFT code", "values": {"band gap": 0.0}, "magnetic_order": "ferromagnetic", "vCPU_hours": 1.1, "longest_run": "Our DFT code, revPBE single point (68 atoms, 32 k-points, spin-polarised, light settings): 81 s on 16 vCPUs (AMD EPYC)"}, {"method": "RPBE", "program": "our DFT code", "values": {"band gap": 0.0}, "magnetic_order": "ferromagnetic", "vCPU_hours": 1.1, "longest_run": "Our DFT code, RPBE single point (68 atoms, 32 k-points, spin-polarised, light settings): 1.8 min on 16 vCPUs (AMD EPYC)"}], "GGAs with dispersion forces": [{"method": "PBE+D3", "program": "our DFT code", "values": {"band gap": 0.0}, "magnetic_order": "ferromagnetic", "vCPU_hours": 0.62, "longest_run": "Our DFT code, PBE+D3 single point (34 atoms, 64 k-points, spin-polarised, light settings): 35 s on 16 vCPUs (AMD EPYC)"}, {"method": "revPBE+D3", "program": "our DFT code", "values": {"band gap": 0.0}, "magnetic_order": "ferromagnetic", "vCPU_hours": 0.69, "longest_run": "Our DFT code, revPBE+D3 single point (34 atoms, 64 k-points, spin-polarised, light settings): 51 s on 16 vCPUs (AMD EPYC)"}], "meta-GGAs": [{"method": "LAK", "program": "VASP 6.6.1", "values": {"band gap": 0.0}, "magnetic_order": "ferromagnetic"}, {"method": "r²SCAN", "program": "our DFT code", "values": {"band gap": 0.0}, "magnetic_order": "ferromagnetic", "vCPU_hours": 2.7, "longest_run": "Our DFT code, r²SCAN single point (68 atoms, 64 k-points, spin-polarised): 3.3 min on 16 vCPUs (AMD EPYC)"}, {"method": "r²SCAN+D3", "program": "our DFT code", "values": {"band gap": 0.0}, "magnetic_order": "ferromagnetic", "vCPU_hours": 2.7, "longest_run": "Our DFT code, r²SCAN+D3 single point (68 atoms, 64 k-points, spin-polarised): 3.6 min on 16 vCPUs (AMD EPYC)"}, {"method": "r²SCAN+D4", "program": "our DFT code", "values": {"band gap": 0.0}, "magnetic_order": "ferromagnetic", "vCPU_hours": 2.5, "longest_run": "Our DFT code, r²SCAN+D4 single point (68 atoms, 64 k-points, spin-polarised): 3.8 min on 16 vCPUs (AMD EPYC)"}, {"method": "r²SCAN+rVV10", "program": "our DFT code", "values": {"band gap": 0.0}, "magnetic_order": "ferromagnetic", "vCPU_hours": 3.6, "longest_run": "Our DFT code, r²SCAN+rVV10 single point (68 atoms, 64 k-points, spin-polarised): 6.0 min on 16 vCPUs (AMD EPYC)"}, {"method": "r²SCAN+rVV10, corrected for spin–orbit coupling", "program": "our DFT code", "structure_from": "r²SCAN+rVV10", "spin_orbit_shift_from": {"band gap": "r²SCAN+rVV10+SOC in our DFT code"}, "values": {"band gap": 0.0}, "vCPU_hours": 2.8, "longest_run": "Our DFT code, r²SCAN+rVV10+SOC single point with density of states (17 atoms, 4×4×4 k-mesh, 8×8×8 k-mesh for the density of states): 11 min on 16 vCPUs (AMD EPYC)"}, {"method": "r²SCAN, corrected for spin–orbit coupling", "program": "our DFT code", "structure_from": "r²SCAN", "spin_orbit_shift_from": {"band gap": "r²SCAN+SOC in our DFT code"}, "values": {"band gap": 0.0}, "vCPU_hours": 2.6, "longest_run": "Our DFT code, r²SCAN+SOC single point with density of states (17 atoms, 4×4×4 k-mesh, 8×8×8 k-mesh for the density of states): 9.9 min on 16 vCPUs (AMD EPYC)"}], "hybrid functionals": []}, "without_a_value": [{"methods": ["SCAN in VASP"], "why": "Our set-up doesn't run it."}, {"methods": ["AM05 in VASP", "BEEF-vdW in VASP", "vdW-DF2 in VASP", "rev-vdW-DF2 in VASP", "optB86b-vdW in VASP", "optB88-vdW in VASP", "vdW-DF-cx in VASP", "vdW-DF3-opt2 in VASP", "rVV10 in VASP", "r²SCAN in VASP"], "why": "It gave no result. The electrons did not reach self-consistency."}, {"methods": ["revTPSS in VASP"], "why": "Our set-up doesn't run it."}, {"methods": ["MS2 in VASP"], "why": "Our set-up doesn't run it."}, {"methods": ["OFR2 in VASP"], "why": "Our set-up doesn't run it."}], "notes_on_the_results": {"notes_on_several_methods": [{"methods": ["B3LYP", "HSE06", "HSE06+D3", "HSEsol", "PBE0", "r²SCAN0", "r²SCANh"], "note": "The search for edges between its points didn't find this state of the orbitals again, so the gap may be smaller."}]}}